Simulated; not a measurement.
{"formula": "ZrAuZn2", "space_group": "Cmcm", "property": "electric field gradients and quadrupole couplings", "method": {"name": "r²SCAN", "program": "dft", "known_error": "These runs use's own PAW data, which differ from the ground state's."}, "notes": ["The gradients are for atoms at rest. Vzz is the tensor's principal value of largest size. A coupling is the size of eQVzz/h, for the isotope's tabulated quadrupole moment Q (Stone, IAEA, INDC(NDS)-0833, 2021).", "Spin–orbit coupling is left out, which can move the gradients at and beside Au. In our tests it moved some heavy elements' by next to nothing, and Bi's in Bi₂Se₃ by over half."], "caution": "Some of these results are doubtful; see the notes after them.", "structure": {"cell": {"a": 4.319, "b": 9.845, "c": 6.377}, "sites": [["Zr", "4c", 0, 0.0864, 0.25], ["Au", "4c", 0, 0.7952, 0.25], ["Zn", "8f", 0, 0.3805, 0.0531]], "relaxed_in": "r²SCAN", "starting_structure": "a calculated one from the Alexandria database"}, "values": {"sites": {"Zr": {"Vzz_1e21_V_per_m2": 2.54, "asymmetry": 0.98, "isotope": "91Zr", "quadrupole_coupling_size_MHz": 10.8, "highest_NQR_line_MHz": 2.86}, "Au": {"Vzz_1e21_V_per_m2": 11.2, "asymmetry": 0.59, "Vzz_axis": "along c", "isotope": "197Au", "quadrupole_coupling_size_MHz": 148, "highest_NQR_line_MHz": 78.1}, "Zn": {"Vzz_1e21_V_per_m2": 1.46, "asymmetry": 0.27, "isotope": "67Zn", "quadrupole_coupling_size_MHz": 4.31, "highest_NQR_line_MHz": 1.27}}}, "ground_state": {"method": "r²SCAN", "program": "dft", "energy_above_hull_meV_per_atom": 0, "magnetic_order": "none"}, "notes_on_the_results": {"notes": ["By Löwdin's projections in the DFT code, Au's d orbitals hold 9.62 electrons, and dxy + dx²−y² − (dxz + dyz)/2 − dz² is −0.04, with z along the axis of Vzz. These counts move charge from anions to cations, so they compare only between sites with like neighbours, and to about 0.03 electron. A positive imbalance makes Vzz more positive, but uneven p orbitals, which aren't counted, often outweigh it.", "The gradient at Au is less sure than the known error says. Those of linear gold(I) were 11 to 38% too small, and those of square-planar gold(III) up to 1.9 mm/s off, most of all where the measured one is near zero.", "At Zr and Zn, a coarser mesh of k-points may change the gradient by up to a quarter, or by 0.04 × 10²¹ V/m² where it is small.", "Where the asymmetry is near 1, Vzz's sign and axis say little."]}, "run_times": {"this_property": ["r²SCAN single point with electric field gradients (8 atoms, 3,000 k-points): 2.1 min on 4 vCPUs (Intel Xeon).", "r²SCAN single point with electric field gradients on a coarser k-mesh as a check (8 atoms, 1,350 k-points): 72 s on 4 vCPUs (Intel Xeon).", "r²SCAN single point (8 atoms, 600 k-points): 52 s on 4 vCPUs (Intel Xeon).", "Together these used 17 vCPU-minutes."]}}